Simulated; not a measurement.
{"formula": "SrCa2Zn4", "space_group": "Immm", "property": "plasma frequency and Fermi velocity", "method": {"name": "r²SCAN", "program": "The DFT code and BoltzTraP2 26.3.1", "known_error": "In our tests on 28 metals, its plasma frequencies missed the measured ones by 13% in the median and were mostly too high, most of all in the magnets Fe and FeSn, at 1.7 and 2.6 times the measured."}, "notes": ["BoltzTraP2 interpolated the bands from 1449 irreducible k-points. The sums over the Fermi surface are at 300 K, without spin–orbit coupling. The plasma frequency is Drude's, unscreened. All electrons are taken to have one mean free path λ, which isn't calculated. Correlations that make electrons heavier are left out."], "structure": {"cell": {"a": 4.232, "b": 4.474, "c": 19.035}, "sites": [["Sr", "2a", 0, 0, 0], ["Ca", "4j", 0.5, 0, 0.3124], ["Zn", "4i", 0, 0, 0.432], ["Zn", "4j", 0.5, 0, 0.1378]], "relaxed_in": "r²SCAN", "starting_structure": "a calculated one from the Alexandria database"}, "values": {"plasma_frequency_eV": 4.65, "rms_fermi_velocity_1e5_m_per_s": 4.98, "resistivity_times_mean_free_path_1e-16_ohm_m2": 12.8, "lowest_plasma_frequency_eV": 4.24, "highest_plasma_frequency_eV": 5.19, "resistivity_times_mean_free_path_along_best_axis_1e-16_ohm_m2": 10.3, "resistivity_times_mean_free_path_along_worst_axis_1e-16_ohm_m2": 15.0}, "ground_state": {"method": "r²SCAN", "program": "dft", "energy_above_hull_meV_per_atom": 28, "magnetic_order": "none"}, "notes_on_the_results": {"notes": ["The plasma frequency is 5.19 eV along b, 4.48 along a and 4.24 along c, with a root mean square of 4.65. On their own k-mesh, these sums have 0.86 states per eV and atom at the Fermi level.", "The resistivity times λ is 10.3 × 10⁻¹⁶ Ω m² along b, 14.1 along a and 15.0 along c, with a harmonic mean of 12.8."]}, "run_times": {"this_property": ["r²SCAN single point with band energies (7 atoms, 243 k-points, bands at 82 k-points): 17 s on 4 vCPUs (AMD EPYC).", "r²SCAN single point with band energies, 6 runs (7 atoms, 243 k-points): from 12 s (bands at 507 k-points) to 27 s (bands at 320 k-points) on 16 vCPUs (AMD EPYC), summing to 1.7 min.", "BoltzTraP2, band interpolation and Boltzmann transport, 4 runs (7 atoms, 7 bands): from 7 s (507 irreducible k-points) to 17 s (1,449 irreducible k-points) on 4 vCPUs (AMD EPYC), summing to 40 s.", "Together these used 31 vCPU-minutes."]}}